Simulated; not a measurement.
{"formula": "VMoO5", "space_group": "Cm", "property": "refractive index and optical absorption", "method": {"name": "r²SCAN+U by independent particles, moved to HSE06's gap, without excitons, local fields, phonons or spin–orbit coupling", "program": "dft", "known_error": "We have no test on magnets, and in our tests on 54 other crystals with direct gaps over 1.2 eV, it missed the refractive index measured below the gap by 3% on average."}, "notes": ["In a magnet one shift for all transitions is crude, and those within an ion's own shell, which colour many such crystals, are missing.", "HSE06 can hold up moments and open a false gap in a compound that is really a metal, as many with one d electron or a mixed valence are.", "The onsets share the error of HSE06's gap. In our tests on seven magnetic oxides of Ti or V, HSE06's gap was 0.9 to 2.2 eV wider than the measured one.", "The remaining notes are on the crystal's structure and ground state.", "r²SCAN+U can choose the wrong magnetic order, or give one to a crystal that really has none.", "A U can give moments to a compound with one d electron that really has none, as it does the metal SrVO₃, and VO₂, whose ions really pair."], "caution": "The crystal's structure or ground state is in some doubt; see the notes after the results.", "structure": {"cell": {"a": 9.396, "b": 3.748, "c": 6.48, "beta": 131.94}, "sites": [["V", "2a", 0, 0, 0], ["Mo", "2a", 0.1272, 0, 0.675], ["O", "2a", 0.0494, 0, 0.3445], ["O", "2a", 0.2147, 0, 0.1134], ["O", "2a", 0.4149, 0, 0.9339], ["O", "2a", 0.6853, 0, 0.7521], ["O", "2a", 0.916, 0, 0.619]], "relaxed_in": "r²SCAN+U (U = 1 eV on V and 2.7 eV on Mo)", "starting_structure": "a calculated one from the Materials Project"}, "values": {"refractive_index_at_long_wavelengths": 2.43, "electronic_permittivity": 5.9, "refractive_index_at_589_nm": 2.74, "refractive_index_at_589_nm_by_polarisation": {"nearly perpendicular to the bc plane": 2.47, "along b": 2.61, "at 3° from c": 3.09}, "birefringence_at_long_wavelengths": 0.297, "birefringence_at_589_nm": 0.625, "abbe_number": null, "onset_of_direct_absorption_at_1_per_μm_eV": 2.46, "onset_above_band_gap_eV": 0.11, "onset_of_direct_absorption_at_10_per_μm_eV": 2.53, "direct_absorption_at_589_nm_per_μm": 0, "efficiency_of_an_ideal_solar_cell_0.5_μm_thick_by_direct_absorption_percent": 12.5}, "ground_state": {"method": "r²SCAN+U", "program": "dft", "energy_above_hull_meV_per_atom": 64, "magnetic_order": "antiferromagnetic"}, "notes_on_the_results": {"notes": ["Every transition is moved up by 1.13 eV, which makes the least direct gap 2.46 eV, as in HSE06. The band gap in HSE06 is 2.35 eV, and without phonons nothing is absorbed between the two.", "The transition across r²SCAN+U's least direct gap is weak: its Kane energy 2|p|²/m is 0.22 eV, as a mean over polarisations. The first transition at that point whose mean Kane energy is 1 eV or more lies 2.46 eV higher. But absorption is strong just above that gap, so the transition across the least direct gap doesn't describe the edge.", "Some polarisation reaches 1 per μm at 2.46 eV, and at 2.60 eV all of them do, a spread of 0.14 eV. The first polarisation lies at 6° from c and the last nearly perpendicular to the bc plane, 90° apart.", "Up to 9 eV, the mean ε₂, smoothed, has peaks of 7.8 at 2.7 eV and 7.8 at 5.5 eV.", "The mean index rises by 1.0305 from 656 to 486 nm, for an Abbe number of 1.7, which doesn't count, since the crystal absorbs at or near those wavelengths.", "Sunlight (AM1.5G) offers 8.2 mA/cm² above the band gap of 2.35 eV, of which a film 500 nm thick on a mirror, with no reflection at its front, absorbs 6.7 by direct transitions. With only the radiative loss of a perfect absorber with that gap, a film's efficiency would be 12.5%.", "The remaining notes are on the crystal's structure and ground state.", "The crystal lies 64 meV per atom above another structure of this formula, one from our own calculations in space group P4/n.", "Another structure of this formula, one from the Materials Project in space group P4/n, lies 45 meV per atom below the crystal."]}, "run_times": {"this_property": ["HSE06 single point with band energies (14 atoms, 48 k-points, bands at 5 k-points, spin-polarised): 50 s on 16 vCPUs (AMD EPYC).", "r²SCAN+U single point with independent-particle optics, 2 runs (14 atoms, 270 k-points, spin-polarised): 47 s (1 k-point for the optics, 38 empty bands) and 13 min (59 empty bands) on 16 vCPUs (AMD EPYC).", "Together these used 3.8 vCPU-hours."]}}